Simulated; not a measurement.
{"formula": "CaIn2Si2O8", "space_group": "P2_1/c", "property": "electric field gradients and quadrupole couplings", "method": {"name": "r²SCAN", "program": "dft", "known_error": "In our tests on 74 crystals, 83 quadrupole couplings of various elements lay typically 10% from the measured ones, and within 25% four times in five, though small ones can be far off."}, "notes": ["The gradients are for atoms at rest. Vzz is the tensor's principal value of largest size. A coupling is the size of eQVzz/h, for the isotope's tabulated quadrupole moment Q (Stone, IAEA, INDC(NDS)-0833, 2021). A site's number counts its element's sites in the structure's order.", "Spin–orbit coupling is left out, which can move the gradients at and beside In. In our tests it moved some heavy elements' by next to nothing, and Bi's in Bi₂Se₃ by over half.", "The remaining notes are on the crystal's structure and ground state.", "The gap in r²SCAN is typically 20 to 30% too narrow, by our tests."], "caution": "Some of these results are doubtful; see the notes after them.", "values": {"sites": {"Ca": {"Vzz_1e21_V_per_m2": 3.04, "asymmetry": 0.96, "isotope": "43Ca", "quadrupole_coupling_size_MHz": 3.0, "highest_NQR_line_MHz": 0.579}, "In": {"Vzz_1e21_V_per_m2": -5.02, "asymmetry": 0.64, "Vzz_axis": "at 66° to its shortest bond (to O)", "isotope": "115In", "quadrupole_coupling_size_MHz": 93.7, "highest_NQR_line_MHz": 15.1}, "Si": {"Vzz_1e21_V_per_m2": 1.78, "asymmetry": 0.27}, "O1": {"Vzz_1e21_V_per_m2": 5.88, "asymmetry": 0.95, "isotope": "17O", "quadrupole_coupling_size_MHz": 3.64, "highest_NQR_line_MHz": 0.969}, "O2": {"Vzz_1e21_V_per_m2": 5.08, "asymmetry": 0.99, "isotope": "17O", "quadrupole_coupling_size_MHz": 3.14, "highest_NQR_line_MHz": 0.832}, "O3": {"Vzz_1e21_V_per_m2": 6.1, "asymmetry": 0.86, "isotope": "17O", "quadrupole_coupling_size_MHz": 3.78, "highest_NQR_line_MHz": 1.02}, "O4": {"Vzz_1e21_V_per_m2": 7.14, "asymmetry": 0.7, "isotope": "17O", "quadrupole_coupling_size_MHz": 4.42, "highest_NQR_line_MHz": 1.23}}}, "structure": {"cell": {"a": 5.008, "b": 8.977, "c": 9.21, "beta": 114.87}, "sites": [["Ca", "2a", 0, 0, 0], ["In", "4e", 0.0616, 0.1099, 0.66], ["Si", "4e", 0.3578, 0.6722, 0.2427], ["O", "4e", 0.1861, 0.6698, 0.7136], ["O", "4e", 0.2564, 0.5516, 0.3426], ["O", "4e", 0.2606, 0.5823, 0.0714], ["O", "4e", 0.289, 0.1983, 0.1651]], "relaxed_in": "r²SCAN", "starting_structure": "a calculated one from the Open Quantum Materials Database"}, "ground_state": {"method": "r²SCAN", "program": "dft", "energy_above_hull_meV_per_atom": 83, "magnetic_order": "none"}, "notes_on_the_results": {"notes": ["By Löwdin's projections, In's p orbital along the axis of Vzz holds 0.38 electrons, and the two across it 0.35 each on average. These counts move charge from anions to cations, so they compare only between sites with like neighbours, and to about 0.03 electron. In our tests an imbalance of under 0.2 electron followed the gradient poorly.", "Where the asymmetry is near 1, Vzz's sign and axis say little.", "The remaining notes are on the crystal's structure and ground state.", "The crystal's relaxation began in space group P2_1 with 26 atoms in the primitive cell, and ended within 0.03 Å of the higher symmetry of space group P2_1/c."]}, "run_times": {"this_property": ["r²SCAN single point with electric field gradients (26 atoms, 108 k-points): 18 s on 16 vCPUs (Intel Xeon).", "r²SCAN single point (26 atoms, 108 k-points): 37 s on 16 vCPUs (Intel Xeon).", "Together these used 15 vCPU-minutes."]}}